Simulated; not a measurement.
{"formula": "CrMnAl", "space_group": "P3m1", "property": "band gap", "method": {"name": "HSE06, without phonons or spin–orbit coupling", "program": "dft", "known_error": "In our tests HSE06 closed several narrow gaps, of up to 0.3 eV, and an optical one of 0.75 eV. A zero can also be false where the real crystal has a lower symmetry."}, "notes": ["The remaining notes are on the crystal's structure and ground state.", "r²SCAN puts the magnetic metals Cr, Fe and Co too low in energy beside many of their compounds, so one that has been made can seem unstable, most of all where that element is among its competing phases.", "r²SCAN can give a metal moments that are too large, or that the real one lacks, and can choose the wrong order.", "r²SCAN's large moments on Cr or Mn made several metals' volumes over 5% too large in our tests."], "structure": {"cell": {"a": 4.285, "c": 2.665}, "sites": [["Cr", "1a", 0, 0, 0], ["Mn", "1b", "1/3", "2/3", 0.1858], ["Al", "1c", "2/3", "1/3", 0.5763]], "relaxed_in": "r²SCAN", "starting_structure": "a calculated one from the Alexandria database"}, "values": {"band_gap_eV": 0.0}, "ground_state": {"method": "r²SCAN", "program": "dft", "energy_above_hull_meV_per_atom": 27, "band_gap_eV": 0.0, "magnetic_order": "antiferromagnetic"}, "notes_on_the_results": {"notes": ["The valence and conduction bands overlap, by at least 0.52 eV."]}, "run_times": {"this_property": ["HSE06 single point with band energies (6 atoms, 240 k-points, bands at 8 k-points, spin-polarised): 59 s on 16 vCPUs (Intel Xeon).", "HSE06 single point (6 atoms, 240 k-points, spin-polarised): 14 s on 16 vCPUs (AMD EPYC).", "Together these used 19 vCPU-minutes."]}}